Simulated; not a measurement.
{"film": "amorphous In–Ga–Zn oxide (In:Ga:Zn = 3:2:1)", "defect": "one N in place of an O", "series": "N atoms in place of O in amorphous In–Ga–Zn oxide (In:Ga:Zn = 3:2:1), from site to site", "method": "Plane-wave PAW DFT in our DFT code, at the one k-point (¼, ¼, ¼) and at the film's own fixed lattice. r²SCAN found the structures, with the middle of a smooth cutoff at 330 eV in the searches and then at 540 eV. HSE06, DD-PBE0 and HISS are single points at those structures, at 510 eV. DD-PBE0 has 1/ε∞ = 0.267 of exact exchange, by the film's calculated ε∞, and HISS is a double range-separated hybrid. An even number of electrons was relaxed without spin, and then tested for a lower magnetic state in r²SCAN, but not in the hybrids. \"HSE06, relaxed\" is no single point, but has each structure converged again in HSE06. At each charge DFT relaxed starting structures about the site. Where a first round of those gave a form of the wanted sort, with an even number of electrons, a learned potential proposed more. The lowest form of that sort was taken, which needn't be the lowest in the cell. Where hops were searched, it then settled, step by step, into any lower minimum that it reaches with its charge kept, either over less than 0.2 eV or, if that minimum is no hop away, by a way no higher than its lowest hop. The film wasn't annealed about it. At −1 it's the ion N³⁻ at the chosen O's site, or within 2.5 Å of it. At 0 that N has one hole, and at +1 it's bonded to a neighbouring O, wherever the two then lie. A lone N with two holes, or one that is bonded to several O, wasn't searched. A single hole counts as trapped if two atoms have at least 0.45 of its spin in r²SCAN, by Hirshfeld's moments. r²SCAN tends to spread a hole, and to distort the film too little about it. It may find none where a hybrid would, and the hybrids' single points may bind one too weakly. That, or a missed form, would make the correlation energy U too low. A formation energy has the Fermi level at the same method's conduction edge, counts N from ½N₂ and O from ½O₂ at rest, and has Kumagai and Oba's correction for a charge's images. A level (q/q′) is the Fermi level at which those charges' lowest forms tie. Unless they say otherwise, levels are counted from the same method's conduction edge in the perfect cell, with its atoms at rest, so a positive one is in the band. The valence edge is that cell's highest filled level, and a level under it means that the holes would rather be in the band. Two charges' forms may lie at different places, and what is calculated from both then includes the energy of that move. The edges are from a 2×2×2 mesh through Γ. Electrons that spread over more than a quarter of the atoms are the band's, and give no value. Atoms' charges and spins, lengths and harmonic wavenumbers are r²SCAN's, the last with all but the defect's own atoms held. A free energy adds the ideal gases, those atoms' modes and an O₂'s spin states, less the chosen O's three modes for each O of the film that those atoms include or replace, and no other change in the film's vibrations or edges. To see whether the glass itself had relaxed, each of r²SCAN's forms was undone and relaxed, which can miss a gain. A form one hop away wasn't, and may include one. It's the end of a hop that was recorded, and others may end lower. In, Ga and Zn count as bonded to O, F or N within 2.65, 2.35 and 2.5 Å, and to Cl within 0.35 more. Two anions are bonded within 2.1 Å, or 2.3 with Cl. A metal's count of O leaves out an added O₂. Its bond to O is broken or made if it passes that length by 0.15 Å on both sides. Coordinates are in Å from the middle of the defect's anions, or from the O that has most of a lone hole, as are a form's distances to the chosen site and to other forms. The film's change leaves out any atom that is added or taken out, with its bonds.", "film's_making": "The film is modelled by 8 cubic, periodic and stoichiometric cells of 174 atoms, with no surface and no hydrogen of their own. A learned potential cooled each from a melt, at 10 K/ps from 1,900 to 700 K, at no pressure. r²SCAN relaxed the cells to zero pressure, though a cube keeps a shear stress of about 1 GPa, and aged them: it put a vacancy (neutral, and +2) or a proton at each O, or a hydride beside each metal atom, relaxed, undid that and relaxed again, and kept any form that was over 0.04 eV lower with no O–O or metal–metal bond. A wider search can still find lower ones. A sputtered or ALD film isn't made so, and its structure may differ.", "known_errors": "At 30 sites of ten such defects in three compositions, r²SCAN's search was repeated with up to twice the starts and other random shakes. Of their 55 forms, 51 kept their energy within 0.05 eV. The other four differed by 0.3 to 0.5 eV (20 to 35% of r²SCAN's mean gap), two each way, so a search can miss a lower form. In cells four times as large, relaxed again in r²SCAN at the lower cutoff and with no new search, 55 formation energies moved by 0.13 eV, and 39 levels by 0.12 (root mean squares; both about 9% of that gap). Those of charged added O, of two holes and of two trapped electrons moved by up to 0.5. At the same structures, 16 r²SCAN levels differed in VASP by 0.04 eV, and 47 formation energies by 0.08 (root mean squares; 3 and 6% of that gap). From each method's conduction edge, 27 two-electron levels of added O, and of N, F or Cl in an O's place, lay on average 0.60 eV higher in r²SCAN than in the RPA with G₀W₀'s edge, and 0.42 higher in HSE06 (20 and 14% of G₀W₀'s gap). DD-PBE0's and HISS's differed from the RPA's by 2 and 4% of it (root mean squares).", "lab_check": "No energy or level of this defect in an amorphous film was compared with a measurement, so those and their trends with composition are unchecked. In crystals, the enthalpies of making Zn₃N₂, GaN and InN from their metals' oxides and N₂, with O₂ given off, were compared with measured ones, at 298 K and with r²SCAN's harmonic modes. HSE06's were 8% too low (0.39 eV for each N; a root mean square), which misses our bar of 0.2 eV, DD-PBE0's 8%, r²SCAN's 6% and HISS's 3%. HSE06's changes between metals were off by 22% of the measured changes, within our bar of 50%. In crystalline ZnO, the (0/−1) level's depth under the conduction edge was compared with a measured optical threshold. HSE06's was 45% too shallow (0.95 eV), which misses our bar of 0.3 eV, r²SCAN's 72%, DD-PBE0's 30% and HISS's 27%, though a threshold can overstate a level's depth. There HSE06 puts most of the neutral form's hole on N, as is observed. The level's change between oxides is unchecked. HSE06's gap of amorphous InGaZnO₄ is 21% under measured ones, and DD-PBE0's and HISS's are 8 to 9% over.", "cell": {"atoms": "In36 Ga24 Zn12 O102", "side_Å": 13.08, "film's_density_g/cm³": 6.15}, "site": "cell 8, site 126 (InGa2), an O that was chosen at random, apart from its cell's others", "that_O_in_the_perfect_film": {"its_metals_(and_how_many_O_each_has)": "Ga at 1.86 Å (4 O), Ga at 1.95 Å (5 O), In at 2.15 Å (6 O)", "Bader_charge_e": -1.3, "electron's_potential_energy_over_the_mean_at_O_eV": -0.34, "atoms_within_3.5_Å_of_it_xyz": "O 0.00 0.00 0.00; Ga 0.01 0.73 -1.71; Ga -1.29 0.31 1.43; In 1.14 -1.71 0.63; O -0.58 -1.63 2.16; O -1.86 1.96 0.72; O -1.26 -0.17 -2.68; O 2.73 -1.21 -0.76; O 2.08 -0.56 2.23; Ga 2.37 1.25 1.68; O -2.94 -0.48 1.07; O 0.88 2.20 2.16; O 2.66 1.80 -0.02; O 1.54 0.40 -2.88; O -0.04 2.39 -2.50"}, "cell's_gap_eV": {"r²SCAN": 1.42, "HSE06": 2.54, "DD-PBE0": 3.39, "HISS": 3.45, "HSE06, relaxed": 2.6}, "calculated_static_permittivity_in_the_correction": 14.0, "charges": [{"charge": "+1", "starting_structures": "33", "it_is": "N bonded to an O", "bonds": ["O–N at 1.500 Å"], "its_anions": [{"atom": "O", "its_metals_(and_how_many_O_each_has)": "In at 2.26 Å (5 O), In at 2.38 Å (6 O)", "Bader_charge_e": -0.86}, {"atom": "N", "its_metals_(and_how_many_O_each_has)": "Ga at 1.93 Å (3 O), Ga at 1.98 Å (3 O), In at 2.26 Å (5 O)", "Bader_charge_e": -0.9}], "from_the_chosen_site_Å": 1.18, "film's_change": {"furthest_move": "O by 1.60 Å", "move_over_0.5_Å": "2 O and 1 Ga", "bonds_broken": "1 In–O and 2 Ga–O", "bonds_made": "3 In–O and 1 Ga–O"}, "atoms_within_3.5_Å_xyz": "O -0.73 -0.17 -0.01; N 0.73 0.17 0.01; Ga 0.39 1.28 1.56; Ga 1.08 0.92 -1.79; In 2.03 -1.53 0.70; O -0.14 -0.03 -2.74; O -0.81 2.46 0.92; In -1.81 -1.75 -1.20; In -2.33 1.58 -0.19; O 0.38 -1.62 2.41; O -2.87 0.00 -1.61; O -0.26 -2.65 -2.24", "its_own_atoms'_wavenumbers_cm⁻¹": [799, 645, 551, 364, 306, 263], "formation_energy_eV": {"r²SCAN": 4.92, "HSE06": 5.08, "DD-PBE0": 5.47, "HISS": 5.67, "HSE06, relaxed": 5.1}, "of_which_the_images'_correction_in_r²SCAN_eV": 0.11, "to_add_for_a_free_energy_eV": {"against": "1 bar of N₂ and 0.2 bar of O₂", "100 °C": -0.06}}, {"charge": "0", "starting_structures": "7, of which 1 shared their charge with a band, or had no bond to hold it", "its_anions": [{"atom": "N", "its_metals_(and_how_many_O_each_has)": "Ga at 1.92 Å (3 O), Ga at 1.99 Å (4 O), In at 2.19 Å (5 O)", "Bader_charge_e": -1.11, "spin": 0.82}], "atoms_with_at_least_0.1_of_the_hole's_spin": [{"atom": "N", "its_metals_(and_how_many_O_each_has)": "Ga at 1.92 Å (3 O), Ga at 1.99 Å (4 O), In at 2.19 Å (5 O)", "Bader_charge_e": -1.11, "spin": 0.82, "is_the_defect's_own_atom": true}], "from_the_chosen_site_Å": 0.04, "film's_change": {"furthest_move": "O by 0.10 Å"}, "atoms_within_3.5_Å_xyz": "N 0.00 0.00 0.00; Ga 0.03 0.75 -1.77; Ga -1.29 0.38 1.47; In 1.16 -1.75 0.64; O -0.58 -1.69 2.24; O -1.90 2.01 0.78; O -1.23 -0.18 -2.70; O 2.10 -0.59 2.24; O 2.77 -1.25 -0.76; O -2.90 -0.48 1.09; O 0.87 2.15 2.15; O 2.63 1.75 -0.01; Ga 2.39 1.22 1.70; O 1.58 0.42 -2.90", "formation_energy_eV": {"r²SCAN": 4.3, "HSE06": 4.36, "DD-PBE0": 4.36, "HISS": 4.4, "HSE06, relaxed": 4.35}}, {"charge": "−1", "starting_structures": "22", "it_is": "a nitride ion", "its_anions": [{"atom": "N", "its_metals_(and_how_many_O_each_has)": "Ga at 1.86 Å (3 O), Ga at 1.89 Å (3 O), In at 2.08 Å (5 O)", "Bader_charge_e": -1.56}], "from_the_chosen_site_Å": 0.17, "film's_change": {"furthest_move": "O by 0.19 Å"}, "atoms_within_3.5_Å_xyz": "N 0.00 0.00 0.00; Ga -0.08 0.64 -1.74; Ga -1.35 0.32 1.29; In 0.97 -1.78 0.50; Ga 2.17 1.11 1.53; O -2.02 1.97 0.67; O -0.78 -1.78 2.21; O 1.99 -0.69 2.16; O 0.79 2.17 2.08; O -1.33 -0.22 -2.81; O 2.69 -1.32 -0.88; O 2.64 1.72 -0.10; O -3.04 -0.50 1.03; O 1.45 0.33 -2.99; O -1.19 0.68 3.20; O -0.15 2.31 -2.61", "its_own_atoms'_wavenumbers_cm⁻¹": [732, 646, 262], "highest_filled_Kohn–Sham_level,_where_it's_over_the_valence_edge_and_lies_at_the_defect,_from_the_conduction_edge_eV": {"r²SCAN": -0.49, "HSE06": -1.32, "DD-PBE0": -2.16, "HISS": -2.11, "HSE06, relaxed": -1.36}, "formation_energy_eV": {"r²SCAN": 4.04, "HSE06": 3.84, "DD-PBE0": 3.49, "HISS": 3.61, "HSE06, relaxed": 3.8}, "of_which_the_images'_correction_in_r²SCAN_eV": 0.12, "to_add_for_a_free_energy_eV": {"against": "1 bar of N₂ and 0.2 bar of O₂", "100 °C": -0.05}}], "between_the_charges'_forms_in_r²SCAN_Å": {"+1 and 0": 1.2, "+1 and −1": 1.3, "0 and −1": 0.2}, "levels_from_the_conduction_edge_eV": {"(+1/−1)": {"r²SCAN": -0.44, "HSE06": -0.62, "DD-PBE0": -0.99, "HISS": -1.03, "HSE06, relaxed": -0.65}, "(+1/0)": {"r²SCAN": -0.62, "HSE06": -0.72, "DD-PBE0": -1.12, "HISS": -1.26, "HSE06, relaxed": -0.74}, "(0/−1)": {"r²SCAN": -0.26, "HSE06": -0.52, "DD-PBE0": -0.87, "HISS": -0.79, "HSE06, relaxed": -0.56}}, "those_levels_over_the_valence_edge_eV": {"(+1/−1)": {"r²SCAN": 0.98, "HSE06": 1.91, "DD-PBE0": 2.4, "HISS": 2.42, "HSE06, relaxed": 1.95}, "(+1/0)": {"r²SCAN": 0.8, "HSE06": 1.81, "DD-PBE0": 2.28, "HISS": 2.19, "HSE06, relaxed": 1.86}, "(0/−1)": {"r²SCAN": 1.15, "HSE06": 2.01, "DD-PBE0": 2.52, "HISS": 2.66, "HSE06, relaxed": 2.04}}, "correlation_energy_U,_the_second_electron's_level_less_the_first's_eV": {"r²SCAN": 0.35, "HSE06": 0.2, "DD-PBE0": 0.24, "HISS": 0.48, "HSE06, relaxed": 0.18}, "stablest_of_these_charges_at_the_conduction_edge,_before_any_hop": {"r²SCAN": "−1", "HSE06": "−1", "DD-PBE0": "−1", "HISS": "−1", "HSE06, relaxed": "−1"}, "those_methods_agree_on_it": true, "formation_energy_of_this_site's_bare_vacancy,_before_any_settling_elsewhere,_by_charge_eV": {"+2": {"r²SCAN": 3.38, "HSE06": 3.45, "DD-PBE0": 4.17, "HISS": 4.18, "HSE06, relaxed": 3.52}, "0": {"r²SCAN": 4.25, "HSE06": 4.08, "DD-PBE0": 4.11, "HISS": 4.46, "HSE06, relaxed": 4.05}}, "energy_of_filling_it_from_½N₂,_with_electrons_at_the_conduction_edge_eV": {"from charge 0 to −1": {"r²SCAN": -0.21, "HSE06": -0.24, "DD-PBE0": -0.62, "HISS": -0.84, "HSE06, relaxed": -0.26}, "from charge +2 to −1": {"r²SCAN": 0.67, "HSE06": 0.39, "DD-PBE0": -0.68, "HISS": -0.57, "HSE06, relaxed": 0.27}}, "note_on_the_runs": "A run of rough relaxations has up to four, with the time of all and the steps of the longest.", "run_times": ["rough r²SCAN relaxations of a search, in our DFT code, 26 runs (174 atoms): 80 to 2,208 s each on 4 vCPUs (AMD EPYC, Intel Xeon).", "relaxations with a learned potential, and not DFT, 2 runs (174 atoms): 7 to 8 s each on one shared H100.", "r²SCAN relaxation and single point, in our DFT code, 5 runs (174 atoms): 209 to 527 s each on 8 vCPUs (AMD EPYC, Intel Xeon).", "single points in HSE06, DD-PBE0, HISS, with the search for lower states, in our DFT code, 4 runs (174 atoms): 42 to 97 s each on one H100.", "HSE06 relaxation and single point, in our DFT code, 4 runs (174 atoms): 24 to 44 s each on one H100.", "r²SCAN force constants by finite differences, in our DFT code, 3 runs (174 atoms): 210 to 1,239 s each on 8 vCPUs (AMD EPYC, Intel Xeon).", "the molecule N₂ in each method, with its modes, in our DFT code (2 atoms): 489 s on 8 vCPUs (Intel Xeon).", "the molecule O₂ in each method, in our DFT code (2 atoms): 291 s on 8 vCPUs (AMD EPYC).", "single points in r²SCAN, HSE06, DD-PBE0, HISS, with the search for lower states, in our DFT code (174 atoms): 135 s on one H100.", "single points in HSE06, with the search for lower states, in our DFT code (174 atoms): 41 s on one H100."]}